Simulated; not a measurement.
{"material": "amorphous Sb₂₃Ge₉In₅Se₆₃", "nominal_atomic_percent": {"Ge": 9.0, "In": 5.0, "Sb": 23.0, "Se": 63.0}, "how_its_cells_were_made": "A learned potential (a NEP) cooled 6 melts of about 100 atoms (starting temperature 1200 K) at 0.7 K/ps, under 0.3 GPa, and another, PET-MAD, annealed them. VASP, in r²SCAN+rVV10 without spin, then relaxed each glass's atoms and volume at 0 K. The melts were cooled under a load, which was chosen to bring six trial glasses near their measured densities. So fast a quench leaves more disorder than a real glass has, and the composition may really crystallise or unmix.", "cell": "Number 2 of 6. One cell's values scatter about the glass's.", "atoms_in_the_cell": {"Ge": 9, "In": 5, "Sb": 23, "Se": 63}, "structure": {"method": "A learned potential's quench, last relaxed in r²SCAN+rVV10 by our DFT code.", "cubic_cell_side_angstrom": 14.409, "positions_angstrom": {"Ge": [[2.09, 5.89, 4.1], [13.79, 5.11, 9.78], [1.27, 8.77, 3.29], [7.87, 0.66, 10.56], [5.82, 9.72, 5.95], [8.22, 3.37, 8.02], [5.99, 5.49, 9.84], [13.48, 0.91, 13.72], [10.03, 0.18, 7.75]], "In": [[1.67, 13.03, 11.67], [8.92, 5.57, 0.81], [7.48, 6.76, 6.61], [11.61, 11.48, 7.7], [5.03, 1.34, 12.75]], "Sb": [[4.55, 4.3, 1.74], [12.7, 8.33, 9.17], [9.58, 9.43, 11.4], [1.86, 3.28, 11.66], [1.29, 0.53, 7.96], [7.41, 12.05, 8.53], [2.61, 2.5, 4.9], [12.59, 6.97, 2.5], [1.1, 10.76, 7.8], [5.71, 7.14, 12.92], [8.12, 3.83, 3.95], [7.31, 11.84, 3.45], [12.16, 5.66, 12.74], [9.52, 11.98, 13.93], [10.73, 2.28, 0.75], [2.18, 8.82, 13.47], [5.36, 0.44, 2.3], [14.22, 1.17, 3.79], [5.03, 11.32, 13.15], [3.03, 12.53, 4.87], [4.38, 8.53, 9.03], [9.54, 9.2, 2.2], [11.29, 2.54, 5.43]], "Se": [[2.96, 13.84, 2.68], [11.25, 0.44, 13.2], [3.59, 1.15, 6.9], [1.2, 3.76, 9.18], [2.67, 13.15, 9.24], [8.26, 9.65, 13.77], [3.61, 2.36, 0.31], [11.39, 10.96, 12.21], [6.81, 12.49, 1.05], [7.28, 7.37, 9.25], [3.38, 7.69, 3.18], [5.03, 11.31, 7.53], [6.57, 4.84, 12.07], [9.54, 5.07, 7.12], [3.23, 10.24, 11.47], [10.09, 12.82, 6.17], [8.25, 1.36, 6.73], [5.93, 3.97, 8.01], [3.32, 6.45, 13.65], [11.69, 0.57, 3.75], [10.79, 11.43, 1.72], [10.27, 9.41, 8.71], [10.85, 7.67, 0.51], [6.01, 14.11, 9.45], [6.43, 14.02, 4.53], [14.25, 8.74, 1.39], [13.81, 3.28, 5.25], [1.79, 4.32, 2.41], [13.06, 13.0, 9.24], [14.2, 11.1, 10.07], [10.38, 4.65, 2.85], [8.12, 9.34, 5.98], [11.97, 1.49, 7.76], [7.51, 0.63, 12.89], [4.72, 7.69, 6.49], [1.75, 8.41, 8.48], [12.13, 3.84, 10.91], [1.01, 10.99, 4.02], [6.94, 6.08, 4.11], [2.89, 4.81, 6.04], [9.72, 13.66, 9.96], [10.42, 6.89, 11.12], [13.25, 9.66, 6.81], [3.87, 9.99, 0.65], [0.28, 1.06, 11.62], [7.35, 10.79, 10.82], [9.85, 4.0, 13.37], [7.28, 3.19, 1.56], [0.01, 6.67, 11.44], [0.46, 13.69, 5.71], [3.94, 2.25, 10.6], [11.25, 8.5, 4.08], [8.75, 2.85, 10.25], [5.0, 2.67, 3.89], [0.24, 7.21, 4.81], [14.39, 12.01, 13.4], [3.63, 13.53, 13.4], [0.17, 13.68, 0.62], [3.74, 6.16, 9.9], [5.05, 10.49, 3.82], [12.95, 6.1, 7.83], [13.3, 2.91, 0.6], [6.73, 6.95, 0.9]]}}, "density": {"method": "The volume that VASP's r²SCAN+rVV10 gave after the learned potential's quench.", "known_error": "It was about 4% under the measured density in 32 chalcogenide glasses and films.", "g_per_cm3": 5.0}, "thermal_conductivity": {"method": "Calculated by the harmonic theory of Allen and Feldman, in r²SCAN+rVV10 without spin, by our plane-wave PAW DFT code. That relaxed the cell's atoms again at its volume, to 0.003 eV/Å, and found its force constants by perturbation theory, at 300 eV and Γ. They were interpolated to 4×4×4 wavevectors, with the long-ranged forces of the Born charges. A mode's diffusivity sums its couplings to the others by the heat flux, and we gave that sum's delta function a Gaussian's standard deviation of 0.36 meV, which is four spacings of the lower half of the modes. The modes have Bose–Einstein statistics, and the structure is frozen at every temperature. Anharmonicity, the long free paths of sound waves, any electrons' heat and a film's interfaces are left out.", "known_error": "It usually reads low, and it failed its check on changes. For about 35 chalcogenide glasses and films at room temperature, it gave a median of about 0.75 of the measured value, and 0.6 to 1.15 for eight in ten. Most bulk selenides read about 0.7, as did Ge₂Sb₂Te₅, the best-measured film, while one laboratory's films and two Te-rich glasses mostly read high. It followed the changes among bulk Ge–Ga–Se glasses, but among like tellurides it did worse than assuming none. Other temperatures are unchecked, and many such glasses soften or crystallise below 600 K.", "cautions": ["Some of these results are doubtful; see the notes after them."], "at_300_k_w_per_m_k": 0.16, "along_x_y_and_z_at_300_k_w_per_m_k": [0.162, 0.185, 0.133], "by_temperature_w_per_m_k": {"100 K": 0.144, "150 K": 0.153, "200 K": 0.157, "250 K": 0.159, "300 K": 0.16, "400 K": 0.161, "500 K": 0.162, "600 K": 0.162}, "notes_on_the_results": {"cautions": ["In this cell, some interpolated modes away from Γ are imaginary, and are left out."]}}, "dielectric_response": {"method": "Perturbation theory in r²SCAN+rVV10 by our DFT code, on one shifted k-point, with the ions' part from the harmonic modes at Γ. One soft mode can dominate that part in a cell.", "known_error": "These weren't checked against measurements, and defect levels in a quenched cell's gap can inflate them. In 99 chalcogenide cells the electronic constant was a median 6% above that of a method in VASP, and the static one 9%. In this cell, the program warned that the k-points may be too few for this response.", "electronic_dielectric_constant": 9.35, "static_dielectric_constant": 24.5, "mean_born_charges_e": {"Ge": 2.55, "In": 3.19, "Sb": 3.12, "Se": -1.76}}, "run_times": ["r²SCAN+rVV10 relaxation, perturbation theory with a field and Allen–Feldman sums in our DFT code (100 atoms): 1,037 s on 16 vCPUs (AMD EPYC)."]}